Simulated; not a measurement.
{"formula": "ZrGeO4", "space_group": "I4_1/a", "property": "relaxed structure and ground state", "method": {"name": "optB88-vdW", "program": "VASP 6.6.1", "in_general": "The crystal is relaxed with density functional theory in VASP, a plane-wave PAW code, using optB88-vdW, a nonlocal van der Waals functional, with spin. DFT starts from a learned potential's guess (PET-MAD or PET-OMat) where that lies near the starting structure, and from the starting structure too where the guess goes far. A few collinear magnetic orders are tried wherever a moment survives, and the relaxation keeps the starting symmetry unless such an order lowers it. All this is at 0 K, for perfectly ordered crystals, without zero-point energy, spin–orbit coupling or a Hubbard U. VASP gives the energies, forces and stresses, and our own optimiser moves the atoms and the cell, with the stress corrected for the finite cutoff."}, "structure": {"origin_choice": 2, "cell": {"a": 4.904, "c": 10.653}, "sites": [["Zr", "4a", 0, 0.25, 0.125], ["Ge", "4b", 0, 0.25, 0.625], ["O", "16f", 0.1736, 0.0178, 0.293]], "relaxed_in": "optB88-vdW", "starting_structure": "a measured one from the Crystallography Open Database", "before_relaxation": {"space_group": "I4_1/a", "origin_choice": 2, "cell": {"a": 4.866, "c": 10.55}, "sites": [["Zr", "4a", 0, 0.25, 0.125], ["Ge", "4b", 0, 0.25, 0.625], ["O", "16f", 0.1726, 0.0164, 0.2928]]}}, "values": {"volume_Å3_per_atom": 10.68, "density_g_per_cm3": 5.91, "formation_energy_eV_per_atom": -2.794, "band_gap_eV": 3.82, "least_direct_gap_eV": 3.94, "magnetic_order": "none"}, "measured": ["Measured at an unlisted temperature: a = 4.866 Å and c = 10.550 Å (Ennaciri et al., Materials Research Bulletin 19, 793, 1984; COD 1542115). The relaxed volume is 2.6% larger. In the measured cell, the relaxed fractional coordinates put every atom within 0.01 Å of its measured place."], "notes_on_the_results": {"notes": ["Relaxed ZrGeO₄: space group I4_1/a, 12 atoms in the primitive cell, 10.68 Å³ per atom, 5.91 g/cm³", "Neighbours: Zr has 8 O (4 at 2.15 and 4 at 2.29 Å) [ZrO₈ triangular dodecahedron]. Ge has 4 O at 1.79 Å [GeO₄ tetrahedron, angles 104 to 122°]. O has 1 Ge at 1.79 Å and 2 Zr at 2.15 and 2.29 Å. The shortest Zr–Ge distance is 3.47 Å, Zr–Zr 3.62 Å and Ge–Ge 3.62 Å.", "Formation energy: −2.794 eV per atom, from hcp Zr (space group P6_3/mmc), Ge (space group Fd-3m) and O₂ molecules.", "Magnetism: no moments survive from a start with parallel spins.", "Band gap (optB88-vdW): 3.82 eV, indirect, from Γ to a point near k = (0.57, 0.13, 0.01). The least direct gap is 3.94 eV, at a point near k = (0.59, 0.11, 0). Here k is in the reciprocal axes of the conventional cell."]}, "run_times": {"this_calculation": ["VASP, optB88-vdW single point, 2 runs (12 atoms): 34 s (36 k-points, spin-polarised, light settings) and 2.0 min (144 k-points) on 16 vCPUs (AMD EPYC).", "The learned potential PET-OMat, finite-difference Hessian to precondition DFT's relaxation (12 atoms): 20 s on 4 vCPUs (AMD EPYC).", "VASP, optB88-vdW relaxation (12 atoms, 36 k-points, 3 steps): 1.7 min on 16 vCPUs (Intel Xeon).", "VASP, optB88-vdW single point with band energies (12 atoms, 75 k-points, bands at 130 k-points): 2.6 min on 16 vCPUs (AMD EPYC).", "Together these used 1.8 vCPU-hours."]}}